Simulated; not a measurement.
{"title": "Selective deposition: a molecule's loss from a full layer of EtOH [ethanol] on bare Pt(111), by H₂O [water]", "notation": "A star marks what is bound to the surface. Where an atom or a bond is called the face's, it may be the layer's.", "scope": "Only a few sorts of loss were searched, and “the by-product” is whatever leaves the layer. The co-reactant has to react within the layer. Any that splits elsewhere on the metal and diffuses in is left out. No other isomer of what leaves was searched.", "series": [{"series": "Selective deposition: a molecule's loss from a layer of EtOH [ethanol] on each surface, by H₂O [water]", "what_changes": "the surface"}, {"series": "Selective deposition: a molecule's loss from a layer of each inhibitor on bare Pt(111), by H₂O [water]", "what_changes": "the inhibitor"}, {"series": "Selective deposition: a molecule's loss from a layer of EtOH [ethanol] on bare Pt(111), by each co-reactant", "what_changes": "the co-reactant"}], "method": {"slab": "The slab was cut from the bulk crystal, with 4 atomic layers. The lowest 2 are held at the bulk's places. Its pattern was then repeated in a wider cell. It carries a layer of C₂H₅O from EtOH, held by C–Pt bonds (EtOH → C₂H₅O* + ½ H₂), with 7 in the cell, or 4.2 per nm². Learned potentials proposed that packing, and it's full by our own criterion. For each sort of loss up to three molecules were tried, from the half that the potential finds better held (or the nearest pairs, for a disulfide), and the easiest is given. A weaker one may go sooner, and the last ones later. For this record DFT relaxed all but the 50 held atoms of the slab's 156 (Pt₁₀₀C₁₄H₃₅O₇), in a periodic cell of 13.88 by 13.88 Å at 120° (1.67 nm²) that is 27.5 Å high.", "dft": "Plane-wave PAW DFT, with a cutoff of 570 eV (around which the plane waves fade out), a 2×2 mesh of k-points shifted from Γ by 0.5 and 0.5 of a step, Gaussian smearing of 0.2 eV and a dipole correction. Each gas is one molecule in a box, at the same cutoff. Structures were converged on r²SCAN+rVV10's own forces, to 0.03 eV/Å unless a doubt says otherwise, by our optimiser, in which a learned potential only chooses the next point. Each energy is then a single point with a search for lower electronic states, magnetic ones included. The values in optB88-vdW, rev-vdW-DF2 and RPBE are such single points on r²SCAN+rVV10's structures, and not those methods' own minima or saddles. RPBE has no dispersion term, so can put a state that dispersion binds, as it does a large adsorbed molecule, far too high.", "search_for_poses": "The bound state is the lowest unreacted one that the searches for reactions met, so only places near the reacting sites were tried.", "search_for_reactions": "The sorts of reaction were chosen by rule, from the molecule's groups and the face's sites. Each was searched with the potential PET-MAD (PET-MAD-S 1.6, learned from r²SCAN without spin), with D3(BJ) added, from many docked starts at a few sites of each kind, by climbing from half-made bonds and by driving them. DFT followed the likeliest paths of the likeliest sorts, going by their tops and by how firmly their products are held. A product is its own path's, and a lower one may lie at another site. A saddle has a negative curvature in DFT, and was followed down on both sides. No barrier was searched for between the gas, the bound state and a path's own start. A lower path, or another reaction altogether, may exist.", "warnings": "The optimiser's points go through the program's interface for dynamics, which can warn of a trajectory's energy whenever the search jumps to an unrelated structure. A real change of electronic state at a given structure shows against its single point, and is then listed as a doubt.", "states": "All of these are r²SCAN+rVV10's, unless a key names another method. An atom's number is its place in the cell, and a bonded neighbour is any atom within about 1.3 times the sum of the covalent radii, which at a saddle can be a mere contact. Energies count from the surface before the step, with any arriving gas far away. An imaginary wavenumber is from DFT's curvature along a direction that the optimiser's model gave, so its size is a lower limit. Where a molecule has no bound empty level, its LUMO is a state of its box. A d band's centre is taken from 10 eV below the Fermi level to 5 eV above. The dipole is the whole cell's, and is positive where its positive end is on top. Lists of vibrations hold the other atoms still, and so can give a smaller imaginary one. Positions are those of the molecule and the atoms that hold it, with the vacuum along +z."}, "known_errors": ["This method's transition states missed our check against measurements: r²SCAN+rVV10 put 18 of 19, mostly of small molecules on silicon and metals, lower against the gas than experiments do, and was off by 0.38 eV on average (76% of their mean size, or 3.7 decades in a rate at 250 °C), and rev-vdW-DF2 by 0.30 eV (59%). A second check judged r²SCAN+rVV10's mean errors by pass marks that we fixed beforehand. Its measurements are mostly of small molecules, and its desorptions mostly of weakly bound ones, near 200 K. The 55 free-energy barriers to desorption from metals were 22% off, mostly too high, which passes, but is no better than guessing one value for all (rev-vdW-DF2 was 30% off, mostly too low, and misses). Without Au and Ag r²SCAN+rVV10's error is 32%, which would miss. The 31 on bare oxides and graphite were 18% off, which passes (rev-vdW-DF2 was 29% off, and misses). The 20 prefactors of desorption were 1.5 decades off, mostly too high, which only just passes, but is no better than guessing one value for all. The 16 free-energy barriers to a first reaction on metals were 26% off, mostly too low, which misses (rev-vdW-DF2 was 26% off, mostly too low, and misses). The 14 free-energy barriers to a layer's decomposition on metals were 51% off, mostly too high, which misses, and is no better than guessing one value for all (rev-vdW-DF2 was 50% off, and misses). The worst was four times too high, in a perfect layer that left its fragments no free site, and 3 more layers gave no value. The 10 chances that a precursor reacts at a collision were 4.2 decades off, too high in 8, which misses, and is no better than guessing one value for all (rev-vdW-DF2 was 4.0 decades off, too high in 8, and misses). About half of those references are our estimates from the dose that saturates a face, whereas the calculation is for its best site. The 12 chances that H₂ or CH₄ reacts at a collision with a metal were 1.6 decades off, too high in 12, which passes (rev-vdW-DF2 was 1.0 decades off, too high in 10, and passes). The 43 full layers' densities were 27% off, which misses. On metals the outcome was right for 42 of 43 molecules that react on heating, and 18 of 27 that leave whole, which misses. Another 5 of its slowest cases hadn't ended. No rate was checked for a precursor of Mo, Ru or Hf, on a native oxide, or for any precursor on a layer.", "Outside the rates, energies are electronic ones, extrapolated to no smearing, with no zero-point, thermal or entropy terms and no spin–orbit coupling. They hold for this slab and coverage, and the slab's size wasn't varied for this case.", "The layer is one small, perfect patch, and its neighbours' rearranging adds noise to every energy. A molecule beside a gap, a step or an earlier loss may go much sooner. One that has made further bonds to the face or to its neighbours, which this layer leaves out, may go much later.", "These are calculated steps on ideal slabs, and no forecast of whether or where a film grows, even where the methods agree. A rule that we built on such steps called 22 of 50 published cases of selective deposition rightly (44%), where always saying “no selectivity” gets 25."], "doubts": ["Some of these results are doubtful; see the notes after them."], "binding": {"value": {"quantity": "adsorption energy, which is negative where it binds. With its sign turned it's the barrier to desorption, if none lies in the way of adsorption", "eV": {"r²SCAN+rVV10": -0.61, "optB88-vdW": -0.57, "rev-vdW-DF2": -0.52, "RPBE": -0.02}, "agreement": "The slab's 3 methods with dispersion agree on the sign, and span 0.09 eV, or 15% of r²SCAN+rVV10's value."}, "held_by": "1 hydrogen bond between its O and the face's H", "shortest_distances_Å": {"its O to the face's H": 1.73}, "states": {"the surface alone": {"bonded_neighbours_Å": {"Pt84": "9 Pt at 2.74 to 2.79", "H156": "O151 0.97"}, "bader_charges_e": {"Pt84": -0.09, "H156": 0.57}, "work_function_eV": 4.54, "d_band_centres_from_the_fermi_level_eV": {"Pt84": -2.52}, "dipole_e_Å": 1.17}, "the free molecule": {"bonded_neighbours_Å": {"O157": "H158 0.96, H159 0.96", "H158": "O157 0.96"}, "bader_charges_e": {"O157": -1.14, "H158": 0.57}, "homo_lumo_gap_eV": {"r²SCAN+rVV10": 7.22}}, "the bound molecule": {"bonded_neighbours_Å": {"Pt84": "9 Pt at 2.75 to 2.80", "H156": "O151 0.99", "O157": "H159 0.96, H158 0.98", "H158": "O157 0.98"}, "bader_charges_e": {"Pt84": -0.14, "H156": 0.64, "O157": -1.19, "H158": 0.57, "sum over the atoms from the gas": -0.03}, "work_function_eV": 4.45, "dipole_e_Å": 1.26}}, "vibrations": {"method": "r²SCAN+rVV10, harmonic, with imaginary wavenumbers written as negative", "moving_atoms": "H3O", "zero_point_energy_less_the_reactants_eV": 0.08, "wavenumbers_per_cm": [3815, 3370, 3220, 1584, 1339, 806, 507, 334, 284, 176, 136, 126]}, "positions_Å": "Pt84 6.93 4.01 12.79; O151 4.09 7.06 15.58; H156 4.66 6.27 15.73; O157 5.73 4.91 15.88; H158 6.04 4.78 14.96; H159 6.51 4.80 16.43"}, "reactions": [{"sort": "the group's replacement by the co-reactant", "equation": "C₂H₅O* + H₂O → EtOH + OH*", "reacting_bonds": {"where_the_path's_search_began": "at a Pt atom bonded to nine Pt, for the third molecule that was tried", "bonds_to_form": ["H158–C110"], "bonds_to_break": ["O157–H158"], "pairs_that_the_search_drew_together": ["O157–Pt84"], "bonds_free_to_break_or_stay": ["C110–Pt89"]}, "outcome": "Three saddles were found on the path.", "doubts": ["Some of these results are doubtful; see the notes after them."], "values": [{"quantity": "barrier, from the bound molecule to the highest saddle", "eV": {"r²SCAN+rVV10": 1.43, "optB88-vdW": 1.61, "rev-vdW-DF2": 1.5, "RPBE": 1.75}, "agreement": "The slab's 3 methods with dispersion span 0.18 eV, or 13% of r²SCAN+rVV10's value."}, {"quantity": "energy of the highest saddle, from the reactants apart", "eV": {"r²SCAN+rVV10": 0.82, "optB88-vdW": 1.04, "rev-vdW-DF2": 0.98, "RPBE": 1.73}, "agreement": "The slab's 3 methods with dispersion agree on the sign, and span 0.22 eV, or 27% of r²SCAN+rVV10's value. RPBE, without dispersion, has the same sign as r²SCAN+rVV10."}, {"quantity": "reaction energy with all the products on the surface, from the reactants apart", "eV": {"r²SCAN+rVV10": 0.03, "optB88-vdW": 0.17, "rev-vdW-DF2": 0.2, "RPBE": 0.85}, "agreement": "The slab's 3 methods with dispersion agree on the sign, and span 0.17 eV."}, {"quantity": "reaction energy with the by-product in the gas, from the reactants apart", "eV": {"r²SCAN+rVV10": 0.98, "optB88-vdW": 1.11, "rev-vdW-DF2": 0.99, "RPBE": 0.61}, "agreement": "The slab's 3 methods with dispersion agree on the sign, and span 0.13 eV, or 13% of r²SCAN+rVV10's value. RPBE, without dispersion, has the same sign as r²SCAN+rVV10."}, {"quantity": "desorption energy of the by-product, which includes the surface's relaxation afterwards, with no barrier searched for", "eV": {"r²SCAN+rVV10": 0.95, "optB88-vdW": 0.93, "rev-vdW-DF2": 0.79, "RPBE": -0.24}, "agreement": "The slab's 3 methods with dispersion agree on the sign, and span 0.16 eV, or 17% of r²SCAN+rVV10's value. RPBE, without dispersion, has the opposite sign to r²SCAN+rVV10."}], "notes": ["Where two minima follow each other on the path, the saddle between them wasn't located. They can differ in conformation or in bonding."], "states": [{"state": "the path's start", "is": "a minimum", "energy_eV": -0.43, "lengths_Å": {"H158–C110": 3.62, "O157–H158": 0.98, "O157–Pt84": 3.33, "C110–Pt89": 2.09}}, {"state": "saddle 1", "is": "a saddle", "energy_eV": 0.55, "lengths_Å": {"H158–C110": 3.2, "O157–H158": 1.48, "O157–Pt84": 2.15, "C110–Pt89": 2.09}, "angles_deg": {"O157–H158–C110": 82, "Pt89–C110–H158": 65}, "imaginary_wavenumber_per_cm": 698, "bonded_neighbours_Å": {"Pt84": "O157 2.15, 9 Pt at 2.73 to 2.88", "Pt89": "C110 2.09, 9 Pt at 2.75 to 2.96", "C110": "H115 1.09, O111 1.40, C109 1.51, Pt89 2.09", "O157": "H159 0.97, Pt84 2.15", "H158": "Pt85 1.67"}, "bader_charges_e": {"Pt84": 0.17, "Pt89": 0.06, "C110": 0.5, "O157": -1.08, "H158": 0.25}, "work_function_eV": 4.5, "dipole_e_Å": 1.22, "other_bonds_since_the_reactants": "Pt81–O151 and Pt85–H158 formed"}, {"state": "intermediate 1", "is": "a minimum", "energy_eV": -0.08, "lengths_Å": {"H158–C110": 3.31, "O157–H158": 3.01, "O157–Pt84": 2.1, "C110–Pt89": 2.11}, "other_bonds_since_the_reactants": "Pt81–O151 and Pt85–H158 formed"}, {"state": "saddle 2", "is": "a saddle", "energy_eV": 0.1, "lengths_Å": {"H158–C110": 3.1, "O157–H158": 3.73, "O157–Pt84": 2.1, "C110–Pt89": 2.11}, "angles_deg": {"O157–H158–C110": 64, "Pt89–C110–H158": 61}, "imaginary_wavenumber_per_cm": 493, "bonded_neighbours_Å": {"Pt84": "O157 2.10, 9 Pt at 2.76 to 2.88", "Pt89": "C110 2.11, 9 Pt at 2.73 to 3.00", "C110": "H115 1.10, O111 1.38, C109 1.51, Pt89 2.11", "O157": "H159 0.97, Pt84 2.10", "H158": "Pt85 1.58"}, "bader_charges_e": {"Pt84": 0.18, "Pt89": 0.06, "C110": 0.55, "O157": -1.11, "H158": -0.01}, "work_function_eV": 4.49, "dipole_e_Å": 1.23, "other_bonds_since_the_reactants": "Pt81–O151 and Pt85–H158 formed"}, {"state": "intermediate 2", "is": "a minimum", "energy_eV": 0.05, "lengths_Å": {"H158–C110": 3.11, "O157–H158": 4.02, "O157–Pt84": 2.1, "C110–Pt89": 2.12}, "other_bonds_since_the_reactants": "Pt81–O151, Pt85–H158 and Pt90–H158 formed"}, {"state": "intermediate 3", "is": "a minimum", "energy_eV": 0.03, "lengths_Å": {"H158–C110": 2.63, "O157–H158": 3.68, "O157–Pt84": 2.1, "C110–Pt89": 2.12}, "other_bonds_since_the_reactants": "Pt81–O151, Pt85–H158, Pt89–H158 and Pt90–H158 formed"}, {"state": "saddle 3", "is": "a saddle", "energy_eV": 0.82, "lengths_Å": {"H158–C110": 1.64, "O157–H158": 3.0, "O157–Pt84": 2.11, "C110–Pt89": 2.48}, "angles_deg": {"O157–H158–C110": 100, "Pt89–C110–H158": 39}, "imaginary_wavenumber_per_cm": 813, "bonded_neighbours_Å": {"Pt84": "O157 2.11, 9 Pt at 2.78 to 2.86", "Pt89": "H158 1.59, C110 2.48, 9 Pt at 2.77 to 2.90", "C110": "H115 1.09, O111 1.34, C109 1.50, Pt89 2.48", "O157": "H159 0.97, Pt84 2.11", "H158": "Pt89 1.59"}, "bader_charges_e": {"Pt84": 0.18, "Pt89": -0.01, "C110": 0.62, "O157": -1.1, "H158": 0.01}, "work_function_eV": 4.39, "dipole_e_Å": 1.32, "other_bonds_since_the_reactants": "Pt81–O151 formed"}, {"state": "the path's end", "is": "a minimum", "energy_eV": 0.03, "lengths_Å": {"H158–C110": 1.1, "O157–H158": 4.66, "O157–Pt84": 2.1, "C110–Pt89": 3.3}, "bonded_neighbours_Å": {"Pt84": "O157 2.10, 9 Pt at 2.78 to 2.86", "Pt89": "O111 2.32, 9 Pt at 2.77 to 2.85", "C110": "H115 1.09, H158 1.10, O111 1.45, C109 1.51", "O157": "H159 0.97, Pt84 2.10", "H158": "C110 1.10"}, "bader_charges_e": {"Pt84": 0.19, "Pt89": 0.09, "C110": 0.5, "O157": -1.1, "H158": 0.03}, "work_function_eV": 4.28, "dipole_e_Å": 1.42, "other_bonds_since_the_reactants": "Pt81–O151 and Pt89–O111 formed"}, {"state": "the surface after the step", "is": "a minimum", "lengths_Å": {"O157–Pt84": 2.1}, "bonded_neighbours_Å": {"Pt84": "O157 2.10, 9 Pt at 2.76 to 2.87", "Pt89": "9 Pt at 2.76 to 2.82", "O157": "H159 0.97, Pt84 2.10"}, "bader_charges_e": {"Pt84": 0.19, "Pt89": -0.08, "O157": -1.1}, "work_function_eV": 4.48, "dipole_e_Å": 1.24, "other_bonds_since_the_reactants": "Pt81–O151 and Pt93–O103 formed"}, {"state": "the leaving gas", "is": "a molecule of C₂H₆O", "lengths_Å": {"H158–C110": 1.1}, "bonded_neighbours_Å": {"C110": "H115 1.10, H158 1.10, O111 1.43, C109 1.51", "H158": "C110 1.10"}, "bader_charges_e": {"C110": 0.57, "H158": -0.02}, "homo_lumo_gap_eV": {"r²SCAN+rVV10": 6.35}}], "vibrations_at_its_top": {"method": "r²SCAN+rVV10, harmonic, with imaginary wavenumbers written as negative", "moving_atoms": "C2H10O3Pt", "zero_point_energy_less_the_reactants_eV": -0.07, "wavenumbers_per_cm": [3756, 3444, 3310, 3098, 3076, 3067, 2994, 2941, 2563, 2078, 1477, 1464, 1455, 1391, 1379, 1339, 1310, 1238, 1215, 1107, 1068, 1035, 947, 934, 915, 827, 778, 688, 633, 574, 515, 457, 400, 361, 359, 278, 270, 264, 224, 194, 170, 117, 113, 104, 101, 90, 73, -816]}, "positions_Å": {"saddle 3": "Pt84 6.90 4.01 12.85; Pt89 9.75 3.97 12.93; C109 10.67 5.09 16.05; C110 10.21 3.84 15.37; O111 9.20 3.22 16.00; H112 11.11 4.80 17.01; H113 9.85 5.78 16.25; H114 11.43 5.60 15.45; H115 11.01 3.19 15.04; H116 9.27 2.25 15.80; O157 6.60 4.28 14.92; H158 9.48 4.81 14.26; H159 7.40 4.74 15.23", "the surface after the step": "Pt84 6.94 4.04 12.84; Pt89 9.75 4.03 12.76; O157 6.74 4.29 14.92; H159 7.53 4.81 15.15"}, "notes_on_the_results": {"doubts": ["Another proposed path, which might be lower, came to nothing in DFT. It reacted in another way first."]}}], "rates": {"about": "Rates are by transition-state theory, from each named method's energies on r²SCAN+rVV10's structures, with a value for each temperature. The spread is the range of the methods' logarithms. rev-vdW-DF2 and optB88-vdW are close kin, so their agreement shows little. Gases are ideal, with their translation, rigid rotation, symmetry number and spin. Calculated vibrations are r²SCAN+rVV10's harmonic ones, of the whole molecule and of the surface's light atoms that it engages. A small imaginary one counts as real, and any under 50 cm⁻¹ is raised to that. Every site is taken to cover 0.2 nm², to match the calculated one, to ignore its neighbours and to trap each molecule that strikes it while it's empty. Desorption follows from that by detailed balance. “At once” marks a constant over kT/h, about 10¹³ s⁻¹, where this theory fails and no spread is given. A reaction's rate is how fast an unreacted site is converted for good, if that were its only reaction. A layer's group that leaves as a molecule counts as lost only once it's in the gas. The rate includes the wait for a molecule, so it can't exceed the collisions, and methods that all reach that limit may still differ on the barrier. Tunnelling, other conformers and a weakly bound molecule's free gliding are left out, so the spread isn't the whole error. These are single steps on an ideal face, and not rates of growth.", "celsius": [150, 250, 350, 450], "gas_pressure_Pa": 10, "log10_collisions_with_a_site_per_second": [4.8, 4.7, 4.7, 4.7], "the_whole_molecule": {"vibrations": "calculated", "entropy_of_adsorption_J_per_mol_K_at_250_C_and_1_bar": -138, "desorption": {"log10_prefactor_per_second_at_250_C": 15.7, "arrhenius_activation_energy_eV_at_250_C": {"r²SCAN+rVV10": 0.51, "rev-vdW-DF2": 0.42, "optB88-vdW": 0.48}, "log10_rate_constant_per_second": {"r²SCAN+rVV10": [9.6, 10.8, 11.6, 12.1], "rev-vdW-DF2": [10.7, 11.7, 12.3, 12.8], "optB88-vdW": [10.0, 11.2, 11.9, 12.4], "spread": [1.1, 0.9, 0.7, 0.7]}}, "log10_share_of_sites_taken_if_it_did_not_react": {"r²SCAN+rVV10": [-4.8, -6.1, -6.9, -7.5], "rev-vdW-DF2": [-5.9, -6.9, -7.6, -8.1], "optB88-vdW": [-5.3, -6.4, -7.2, -7.7], "spread": [1.1, 0.8, 0.7, 0.6]}}, "reactions": [{"equation": "C₂H₅O* + H₂O → EtOH + OH*", "vibrations": "calculated", "over_its_transition_state_from_the_bound_molecule": {"log10_prefactor_per_second_at_250_C": 12.6, "arrhenius_activation_energy_eV_at_250_C": {"r²SCAN+rVV10": 1.28, "rev-vdW-DF2": 1.35, "optB88-vdW": 1.46}, "log10_rate_constant_per_second": {"r²SCAN+rVV10": [-2.7, 0.2, 2.2, 3.6], "rev-vdW-DF2": [-3.6, -0.5, 1.6, 3.1], "optB88-vdW": [-4.9, -1.5, 0.7, 2.4], "spread": [2.2, 1.7, 1.5, 1.2]}}, "log10_reverse_rate_constant_per_second": {"r²SCAN+rVV10": [5.3, 6.8, 7.8, 8.6], "rev-vdW-DF2": [5.4, 6.9, 7.9, 8.7], "optB88-vdW": [4.4, 6.1, 7.3, 8.1], "spread": [1.0, 0.8, 0.6, 0.6]}, "desorption_of_its_by_product": {"log10_prefactor_per_second_at_250_C": 17.5, "arrhenius_activation_energy_eV_at_250_C": {"r²SCAN+rVV10": 0.86, "rev-vdW-DF2": 0.7, "optB88-vdW": 0.84}, "log10_rate_constant_per_second": {"r²SCAN+rVV10": [7.3, 9.3, 10.6, 11.5], "rev-vdW-DF2": [9.2, 10.8, 11.9, 12.6], "optB88-vdW": [7.5, 9.4, 10.7, 11.6], "spread": [1.9, 1.5, 1.3, 1.1]}}, "log10_chance_that_a_colliding_molecule_reacts_before_it_leaves": {"r²SCAN+rVV10": [-12.4, -10.6, -9.4, -8.5], "rev-vdW-DF2": [-14.3, -12.2, -10.7, -9.6], "optB88-vdW": [-14.9, -12.7, -11.2, -10.0], "spread": [2.5, 2.1, 1.8, 1.5]}, "log10_rate_per_site_per_second": {"r²SCAN+rVV10": [-7.6, -5.9, -4.7, -3.9], "rev-vdW-DF2": [-9.5, -7.4, -6.0, -5.0], "optB88-vdW": [-10.1, -8.0, -6.5, -5.4], "spread": [2.5, 2.1, 1.8, 1.5]}}]}, "notes_on_the_results": {"doubts": ["The layer is crowded, in that its weakest molecule gains up to 0.3 eV less than a lone one in r²SCAN+rVV10. Any one molecule's loss can relieve that, so a fast loss may only thin the layer."]}, "run_times": ["r²SCAN+rVV10 relaxation, with the learned potential PET-MAD choosing the steps, 5 runs (150 to 159 atoms): 383 to 712 s each on 16 vCPUs (AMD EPYC, Intel Xeon).", "r²SCAN+rVV10 single point, with a search for lower electronic states, 12 runs (150 to 159 atoms): 1,933 to 5,582 s each on 16 vCPUs (AMD EPYC, Intel Xeon).", "r²SCAN+rVV10 relaxation of a molecule in the DFT code, with the learned potential PET-MAD choosing the steps, 2 runs (3 to 9 atoms): 14 to 40 s each on 8 vCPUs (AMD EPYC, Intel Xeon).", "r²SCAN+rVV10 single point of a molecule in the DFT code, with a search for lower electronic states, 2 runs (3 to 9 atoms): 15 to 53 s each on 8 vCPUs (AMD EPYC, Intel Xeon).", "search for the step's paths with the learned potential PET-MAD and D3(BJ) (159 atoms): 9,888 s on 32 vCPUs (AMD EPYC).", "r²SCAN+rVV10 search for saddles and their ends in the DFT code, with the learned potential PET-MAD choosing the steps (159 atoms): 15,364 s on 16 vCPUs (AMD EPYC).", "a run of the DFT code that needed more memory (159 atoms): 843 s on 16 vCPUs (AMD EPYC).", "r²SCAN+rVV10 single point, with a search for lower electronic states (159 atoms): 1,432 s on 32 vCPUs (Intel Xeon).", "anneals by molecular dynamics, and relaxations with a learned potential, and not DFT (150 atoms): 16 s on one shared H100.", "rev-vdW-DF2 single point of a molecule in the DFT code, with a search for lower electronic states, 2 runs (3 to 9 atoms): 12 to 27 s each on 8 vCPUs (AMD EPYC, Intel Xeon).", "optB88-vdW single point of a molecule in the DFT code, with a search for lower electronic states, 2 runs (3 to 9 atoms): 11 to 29 s each on 8 vCPUs (AMD EPYC, Intel Xeon).", "RPBE single point of a molecule in the DFT code, with a search for lower electronic states, 2 runs (3 to 9 atoms): 7 to 17 s each on 8 vCPUs (AMD EPYC, Intel Xeon).", "rev-vdW-DF2 single point, with a search for lower electronic states (156 atoms): 1,014 s on 16 vCPUs (AMD EPYC).", "optB88-vdW single point, with a search for lower electronic states (156 atoms): 1,092 s on 16 vCPUs (Intel Xeon).", "RPBE single point, with a search for lower electronic states (156 atoms): 1,270 s on 16 vCPUs (AMD EPYC).", "rev-vdW-DF2 single points on 6 structures in the DFT code, with a search for lower electronic states (159 atoms): 10,070 s on 16 vCPUs (Intel Xeon).", "optB88-vdW single points on 6 structures in the DFT code, with a search for lower electronic states (159 atoms): 5,259 s on 16 vCPUs (AMD EPYC).", "RPBE single points on 6 structures in the DFT code, with a search for lower electronic states (159 atoms): 10,200 s on 16 vCPUs (Intel Xeon).", "r²SCAN+rVV10 force constants by finite differences in the DFT code, 10 runs (150 to 159 atoms): 2,292 to 12,360 s each on 16 vCPUs (AMD EPYC, Intel Xeon).", "r²SCAN+rVV10 force constants by finite differences in the DFT code, 2 runs (3 to 9 atoms): 36 to 169 s each on 8 vCPUs (AMD EPYC)."]}